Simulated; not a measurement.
{"formula": "BaSrAg2S2F2", "space_group": "P4mm", "property": "spin–orbit splittings at the band edges", "method": {"name": "r²SCAN with spin–orbit coupling", "program": "dft", "known_error": "In our tests on 11 semiconductors with no atom heavier than tellurium, r²SCAN's split-off energies were typically 5% under the measured ones (in Carrier and Wei, arXiv:cond-mat/0403409), while its gaps are usually too narrow, and its spin splittings have had only one test against measurement (Sakano et al., arXiv:1205.3005)."}, "notes": ["The bands, and so the gap, were made self-consistent with spin–orbit coupling, with no atom moved.", "The remaining notes are on the crystal's structure and ground state.", "r²SCAN puts Cu's and Ag's filled d levels too high, so such a compound's gap is typically 0.6 to 1.1 eV too narrow, and can close."], "structure": {"cell": {"a": 4.155, "c": 9.253}, "sites": [["Ag", "2c", 0.5, 0, 0], ["Ba", "1a", 0, 0, 0.3447], ["Sr", "1b", 0.5, 0.5, 0.666], ["S", "1a", 0, 0, 0.8176], ["S", "1b", 0.5, 0.5, 0.1862], ["F", "2c", 0.5, 0, 0.5192]], "relaxed_in": "r²SCAN", "starting_structure": "a calculated one from the Open Quantum Materials Database"}, "values": {"r²SCAN_gap_without_the_coupling_eV": 1.77, "r²SCAN_gap_with_the_coupling_eV": 1.76, "valence_top_at": "Γ", "conduction_bottom_at": "Γ", "valence_spin_splitting_meV": 0, "valence_spin_splitting_coefficient_α_eV_Å": "under 0.05", "conduction_spin_splitting_meV": 0, "conduction_spin_splitting_coefficient_α_eV_Å": "under 0.05"}, "ground_state": {"method": "r²SCAN", "program": "dft", "energy_above_hull_meV_per_atom": 6, "magnetic_order": "none"}, "notes_on_the_results": {"notes": ["Without the coupling, neither edge is a threefold level that lies clear of the other bands, so no split-off energy is given.", "Spins at the valence edge: the band's two branches lie within 1 meV of each other. Near Γ they have no splitting that is linear in k, or one with a coefficient under 0.05 eV Å. The fit gives about 0.029, which is too small to be resolved here.", "Spins at the conduction edge: the band's two branches lie within 1 meV of each other. Near Γ they have no splitting that is linear in k, or one with a coefficient under 0.05 eV Å. The fit gives about 0.015, which is too small to be resolved here."]}, "run_times": {"this_property": ["r²SCAN+SOC single point with band energies (8 atoms, 64 k-points, with a search for the band edges over many further k-points): 24 s on 16 vCPUs (AMD EPYC)."]}}